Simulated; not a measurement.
{"formula": "KLiThS3", "space_group": "Cmcm", "property": "electric field gradients and quadrupole couplings", "method": {"name": "r²SCAN+rVV10", "program": "dft", "known_error": "In our tests on 74 crystals, 83 quadrupole couplings of various elements lay typically 10% from the measured ones, and within 25% four times in five, though small ones can be far off."}, "notes": ["The gradients are for atoms at rest. Vzz is the tensor's principal value of largest size. A coupling is the size of eQVzz/h, for the isotope's tabulated quadrupole moment Q (Stone, IAEA, INDC(NDS)-0833, 2021). A site's number counts its element's sites in the structure's order.", "Spin–orbit coupling is left out, which can move the gradients at and beside Th. In our tests it moved some heavy elements' by next to nothing, and Bi's in Bi₂Se₃ by over half.", "We haven't compared a gradient at Th with measurement, so the known error doesn't cover it.", "The remaining notes are on the crystal's structure and ground state.", "The gap in r²SCAN+rVV10 is typically 20 to 30% too narrow, by our tests."], "caution": "Some of these results are doubtful; see the notes after them.", "structure": {"cell": {"a": 4.178, "b": 13.432, "c": 10.776}, "sites": [["K", "4c", 0, 0.2586, 0.25], ["Li", "4c", 0, 0.5362, 0.25], ["Th", "4a", 0, 0, 0], ["S", "4c", 0, 0.9413, 0.25], ["S", "8f", 0, 0.3721, 0.5608]], "relaxed_in": "r²SCAN+rVV10", "starting_structure": "a calculated one from the Open Quantum Materials Database"}, "values": {"sites": {"K": {"Vzz_1e21_V_per_m2": 0.141, "asymmetry": 0.41, "isotope": "39K", "quadrupole_coupling_size_MHz": 0.205, "highest_NQR_line_MHz": 0.105}, "Li": {"Vzz_1e21_V_per_m2": -0.053, "asymmetry": 0.72, "Vzz_axis": "along c", "isotope": "7Li", "quadrupole_coupling_size_MHz": 0.052, "highest_NQR_line_MHz": 0.028}, "Th": {"Vzz_1e21_V_per_m2": 19.2, "asymmetry": 0.96, "isotope": "229Th", "quadrupole_coupling_size_MHz": 1440, "highest_NQR_line_MHz": 384}, "S1": {"Vzz_1e21_V_per_m2": -0.75, "asymmetry": 0.81, "isotope": "33S", "quadrupole_coupling_size_MHz": 1.26, "highest_NQR_line_MHz": 0.694}, "S2": {"Vzz_1e21_V_per_m2": 1.66, "asymmetry": 0.1, "isotope": "33S", "quadrupole_coupling_size_MHz": 2.79, "highest_NQR_line_MHz": 1.4}}}, "ground_state": {"method": "r²SCAN+rVV10", "program": "dft", "energy_above_hull_meV_per_atom": 16, "magnetic_order": "none"}, "notes_on_the_results": {"notes": ["Where the asymmetry is near 1, Vzz's sign and axis say little."]}, "run_times": {"this_property": ["r²SCAN+rVV10 single point with electric field gradients (12 atoms, 144 k-points): 40 s on 4 vCPUs (Intel Xeon)."]}}